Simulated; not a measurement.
{"formula": "V3AlB4", "space_group": "Pmmm", "property": "magnetic ground state among collinear orders", "method": {"name": "r²SCAN", "program": "dft", "known_error": "On metals of V to Ni other than oxides and halides in our tests, it told rightly whether a magnet has a net moment or is an antiferromagnet in 82 of 96, made strong magnets' net moments 14% too large on average, and gave moments to 13 of 22 that have no magnetic order. Its competing phases and elements may have used any of our builds. Put on one zero, their energies agreed within 0.13 meV per atom in nine of ten, but about one magnetic run in fifty ended in another state."}, "notes": ["The moments are spins alone, and a site's is that within a sphere whose radius is about 0.4 of its atom's shortest bond.", "A label such as V1 counts that element's sites, in the structure's order.", "Moments that are too large can reverse the polarisation's sign, as they do in iron.", "In our tests r²SCAN made most magnetic metals' net moments too large, a few by over half. A weak moment can be several times too large, and even a large one may not be real."], "caution": "Some of these results are doubtful; see the notes after them.", "structure": {"cell": {"a": 2.966, "b": 3.049, "c": 8.16}, "sites": [["V", "1a", 0, 0, 0], ["V", "2s", 0.5, 0, 0.2984], ["Al", "1g", 0, 0.5, 0.5], ["B", "2r", 0, 0.5, 0.2189], ["B", "2t", 0.5, 0.5, 0.1069]], "relaxed_in": "r²SCAN", "starting_structure": "a calculated one from the Open Quantum Materials Database"}, "values": {"magnetic_order": "ferromagnetic", "kind_of_order_is_decided_in_this_method": true, "net_moment_μB_per_formula_unit": 1.15, "magnetisation_T": 0.18, "site_moments_μB": {"V1": -0.05, "V2": 0.44}, "spin_polarisation_at_fermi_level_percent": -40, "list_of_orders": [{"order": "parallel spins", "energy_meV_per_magnetic_atom": 0}, {"order": "spins opposed in none of the V2–V2 pairs at 2.97 Å and all at 4.87 Å", "energy_meV_per_magnetic_atom": 5.5}, {"order": "spins opposed in half of the V2–V2 pairs at 2.97 Å and none at 4.87 Å (0.3 μB on V)", "energy_meV_per_magnetic_atom": 14.3}, {"order": "spins opposed in all of the V2–V2 pairs at 2.97 Å and none at 4.87 Å", "energy_meV_per_magnetic_atom": 16.8}]}, "ground_state": {"method": "r²SCAN", "program": "dft", "energy_above_hull_meV_per_atom": 53}, "notes_on_the_results": {"notes": ["By their coarse meshes of k-points, the list's energies can be several meV off.", "The polarisation is averaged over about 0.1 eV, and is negative since it favours the minority spin.", "DFT often gives a metal weak moments that the real one lacks, so this one's may not be real.", "This is the lowest state found from 18 collinear starts. The list's distances and energies, per magnetic atom, are from rougher runs with fewer k-points, on the structure relaxed from parallel spins. With the two compared states relaxed and with the full k-points, the best other state lies 6.1 meV per magnetic atom higher. The list leaves out further states, from +17.1 up. The atoms that count as magnetic here are 2/3 of the V."]}}